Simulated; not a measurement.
{"formula": "HfTaNb14", "space_group": "Cmmm", "property": "optical response and colour of a metal", "method": {"name": "r²SCAN", "program": "dft", "known_error": "In our tests on 21 metals, its reflectance near 633 nm missed the measured one by 4 percentage points in the median, but by 19 to 28 in copper, TiN and AuAl₂, and in an earlier test by 38 in VN."}, "notes": ["The spectrum is that of independent particles, without local fields or spin–orbit coupling. The free electrons' damping isn't calculated, but taken as 0.1 eV. The transitions between bands are smeared by 0.1 eV, and their lifetimes, which would smooth peaks and dips, are left out.", "A reflectance is a flat surface's at normal incidence, and the colour is that of its mirror reflection in daylight. They and ε are means over polarisations. The film is free-standing and has that mean ε, and the sunlight is AM1.5G. The sphere is far smaller than the wavelength, and a value for a range is a mean over photon energy.", "The lowest plasmon is taken as the first energy at which ε₁ rises through zero with an ε₂ under 2, or under 5 if that zero is sharp. The strongest peak of energy loss can lie far higher. Over 8 eV ε₁ often grazes zero, so the plasmon can be many eV wide, and another zero could have counted. Its energy hasn't been tested against measurement."], "values": {"unscreened_plasma_energy_of_free_electrons_eV": 6.59, "least_unscreened_plasma_energy_over_polarisations_eV": 5.86, "polarisation_of_plasmon_and_onset": "along a", "lowest_plasmon_eV": 10.82, "interband_onset_eV": null, "reflectance_percent": {"450 nm": 54, "550 nm": 51, "633 nm": 55, "650 nm": 58}, "permittivity_at_633_nm": {"ε1": -4.3, "ε2": 15}, "interband_ε2": {"0.5 eV": 105, "0.75 eV": 36, "1 eV": 18, "1.25 eV": 16, "1.5 eV": 15, "2 eV": 14, "3 eV": 18, "5 eV": 19}, "plasmonic_quality_−ε1/ε2_at_633_nm": 0.29, "colour_CIELAB": {"L*": 77, "a*": 3, "b*": -2, "C*": 3}, "sunlight_absorbed_by_an_opaque_piece_percent": 30, "daylight_through_a_10_nm_film_percent": 26, "width_of_hyperbolic_range_eV": 0.0, "absorption_of_a_small_sphere_in_water_um2_per_um3": {"400 to 700 nm": 14, "700 to 1350 nm": 3.8}, "mean_interband_ε2_from_800_to_2500_nm": 30}, "structure": {"cell": {"a": 6.638, "b": 9.464, "c": 9.291}, "sites": [["Hf", "2a", 0, 0, 0], ["Ta", "2b", 0.5, 0, 0], ["Nb", "2c", 0.5, 0, 0.5], ["Nb", "2d", 0, 0, 0.5], ["Nb", "4e", 0.25, 0.25, 0], ["Nb", "4f", 0.25, 0.25, 0.5], ["Nb", "8n", 0, 0.249, 0.2469], ["Nb", "8o", 0.2536, 0, 0.2584]], "relaxed_in": "r²SCAN", "starting_structure": "a calculated one from the Alexandria database"}, "ground_state": {"method": "r²SCAN", "program": "dft", "energy_above_hull_meV_per_atom": 19, "magnetic_order": "none"}, "notes_on_the_results": {"notes": ["The free electrons' plasma energy is 6.59 eV (7.5 along a, 6.4 along b and 5.9 along c). The plasmon is given for light polarised along a, where the crystal conducts best. That polarisation's ε₁ first rises through zero at 2.29 eV, but with an ε₂ of 18 that is too damped to count as a plasmon. The lowest zero that is sharp, or has little loss, is the plasmon at 10.82 eV.", "Up to 8 eV, the mean ε₂ of the transitions between bands has local peaks of 20 at 2.7 eV and 23 at 4.7 eV. For light polarised along a, the ε₂ of the transitions between bands is already over 1 at 0.3 eV, the lowest energy that is looked at, so no onset is given. A clear window, in which it stays under 1 just above the plasmon, is looked for only where the plasmon lies under 5 eV.", "At 633 nm, depending on the polarisation, it reflects 55% along a, 57% along b and 55% along c, a contrast of 2 points.", "Between 0.5 and 5 eV, a small sphere of it in water absorbs with its most prominent peak at 3.84 eV, where its cross-section for each volume is 27 μm² per μm³ and ε is 0.99 + 14i for the polarisation that absorbs most. The sphere's plasmon needs ε₁ near −3.5 and a small ε₂.", "From 3.70 eV to 3.81 eV, ε₁ is negative for one polarisation and positive for another, and that is the widest of several such stretches. But to count as hyperbolic it has to be larger in size than ε₂ in both, and no such range is 0.05 eV wide. Within that stretch it comes nearest at 3.75 eV, where ε is 0.25 + 14i along a, 0.33 + 14i along b and −0.31 + 15i along c."]}, "run_times": {"this_property": ["r²SCAN single point with independent-particle optics (16 atoms, 240 k-points, 120-point k-mesh for the optics, 282 bands, k·p interpolation between the k-points): 1.7 min on 16 vCPUs (AMD EPYC)."]}}